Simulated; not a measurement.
{"formula": "MgTi2S4", "space_group": "Fd-3m", "property": "magnetocrystalline anisotropy and orbital moments", "method": {"name": "r²SCAN with spin–orbit coupling, by second variation with a local stand-in for r²SCAN's exchange–correlation kernel in the spins' response", "program": "dft", "known_error": "We haven't tested its orbital moments against measurements."}, "notes": ["Orbital moments are means over a site's atoms, within atomic spheres, in second variation, and positive where parallel to the atom's spin.", "The finest k-mesh has 125 points, with 155 empty bands and a smearing of 0.1 eV.", "The remaining notes are on the crystal's structure and ground state.", "Without a U, r²SCAN can turn an insulating sulfide or selenide with moments into a metal, as r²SCAN did GaV₄S₈ in our tests, though most such metals had no gap in HSE06 either.", "r²SCAN can give a metal moments that are too large, or that the real one lacks, and can choose the wrong order."], "caution": "The crystal's structure or ground state is in some doubt; see the notes after the results.", "values": {"anisotropy_constant_MJ_per_m3": null, "spin_magnetisation_T": 0.17, "orbital_moments_μB": {"spins along a": {"Ti": -0.014}}}, "structure": {"origin_choice": 2, "cell": {"a": 10.351}, "sites": [["Mg", "8a", 0.125, 0.125, 0.125], ["Ti", "16d", 0.5, 0.5, 0.5], ["S", "32e", 0.2591, 0.2591, 0.2591]], "relaxed_in": "r²SCAN", "starting_structure": "a calculated one from the Materials Project"}, "ground_state": {"method": "r²SCAN", "program": "dft", "energy_above_hull_meV_per_atom": 66, "magnetic_order": "ferromagnetic", "kind_of_order_is_decided_in_this_method": false}, "notes_on_the_results": {"notes": ["Spin–orbit coupling is added to the collinear state by second variation. In r²SCAN the spin moments within atomic spheres are Ti 0.80 μB.", "The crystal and its order are cubic, so to second order in the coupling no direction is favoured. The fourth-order constant that is left isn't calculated. In a metal it is usually some hundredths of a MJ/m³, but can be much more where an atom has a large orbital moment.", "The remaining notes are on the crystal's structure and ground state.", "Another structure of this formula, one from Alexandria in space group C2/m, lies 31 meV per atom below the crystal.", "The magnetic order is undecided, since the lowest states are too close to rank with confidence.", "The Ti ions lie on a symmetry axis and, by a rough count from the net moment, may have their d level partly filled. Uniform strains that split it led to no clearly lower state, but no run started from a Jahn–Teller distortion that alternates from ion to ion. So r²SCAN could have missed a gap that needs such a distortion, or an order of the orbitals or charges."]}, "run_times": {"this_property": ["r²SCAN single point with force-theorem magnetic anisotropy (14 atoms, 5×5×5 k-mesh, spin-polarised): 30 s on 4 vCPUs (AMD EPYC)."]}}